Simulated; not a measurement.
{"formula": "PdMo6Te6", "space_group": "C2", "property": "one free layer's structure and bands, and the energy to peel it off the crystal", "method": {"name": "r²SCAN+rVV10", "program": "dft", "known_error": "In our tests its exfoliation energies lay within the wide scatter of measurements for three crystals and 35% under the one measurement for a fourth, and of gapless layers only graphene has been compared, whose work function it put 0.3 eV too low."}, "notes": ["The layer's values leave out spin–orbit coupling.", "The shortest contact between the crystal's layers is Te–Te.", "The layer was relaxed with about 14 Å of vacuum between its images, keeping its symmetry, and wasn't tested for distortions or unstable vibrations. Its cell is converged to about 0.3% by its stress, with any steps made between relaxations in fixed cells.", "The space group and the ground state are the bulk crystal's, as are the sizes of the errors in the later notes, though their warnings about the method hold for the layer too."], "values": {"exfoliation_energy_meV_per_Å2": 22.4, "exfoliation_energy_meV_per_atom": 69, "layer_band_gap_eV": 0.0, "layer_states_at_fermi_level_per_eV_per_atom": 0.45, "layer_work_function_eV": 4.92, "layer_magnetic_order": "none", "layer_thickness_between_outermost_nuclei_Å": 6.41, "layer_strain_when_freed_percent": {"least": -0.1, "greatest": 0.2}, "layer_spacing_in_the_crystal_Å": 8.04, "shortest_contact_between_layers_Å": 3.87}, "structure": {"free_layer": {"layer_group_in_its_standard_setting": "c222", "cell": {"a": 4.578, "b": 9.014, "gamma": 104.71}, "columns": ["element", "x", "y", "height_Å"], "atoms": [["Pd", 0.0, 0.0, 0.0], ["Mo", 0.0, 0.5, -1.496], ["Mo", 0.4217, 0.3447, -0.754], ["Mo", 0.5783, 0.6553, -0.754], ["Mo", 0.077, 0.6553, 0.754], ["Mo", 0.923, 0.3447, 0.754], ["Mo", 0.5, 0.5, 1.496], ["Te", 0.5, 0.5, -3.203], ["Te", 0.172, 0.8174, -1.754], ["Te", 0.828, 0.1826, -1.754], ["Te", 0.3546, 0.1826, 1.754], ["Te", 0.6454, 0.8174, 1.754], ["Te", 0.0, 0.5, 3.203]], "relaxed_in": "r²SCAN+rVV10"}, "bulk_crystal": {"cell": {"a": 17.397, "b": 4.584, "c": 9.495, "beta": 122.13}, "sites": [["Pd", "2a", 0, 0, 0], ["Mo", "4c", 0.1447, 0.7737, 0.9104], ["Mo", "4c", 0.2011, 0.2707, 0.098], ["Mo", "4c", 0.1943, 0.272, 0.8145], ["Te", "4c", 0.0281, 0.2895, 0.79], ["Te", "4c", 0.1304, 0.7728, 0.6029], ["Te", "4c", 0.1578, 0.7576, 0.2249]], "relaxed_in": "r²SCAN+rVV10", "starting_structure": "a guess, made by putting other elements into another crystal's structure, and relaxing or resizing it with learned potentials"}}, "ground_state": {"method": "r²SCAN+rVV10", "program": "dft", "energy_above_hull_meV_per_atom": 16, "magnetic_order": "none"}, "run_times": {"this_property": ["r²SCAN+rVV10 single point, 14 runs (13 atoms): from 24 s (72 k-points, cell with vacuum) to 2.0 min (756 k-points) on 16 vCPUs (AMD EPYC), summing to 20 min.", "r²SCAN+rVV10 relaxation in a fixed cell, 5 runs (13 atoms, 84 k-points, cell with vacuum): from 43 s (5 steps) to 65 s (7 steps) on 16 vCPUs (AMD EPYC), summing to 4.4 min.", "r²SCAN+rVV10 single point with band energies (13 atoms, 72 k-points, bands at 84 k-points, cell with vacuum): 60 s on 16 vCPUs (AMD EPYC).", "Together these used 6.7 vCPU-hours."]}}